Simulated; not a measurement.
{"formula": "C14H16Cu2I2N2S", "space_group": "P-1", "property": "Bader charges", "method": {"name": "r²SCAN+rVV10, with Bader's analysis of the density", "program": "our DFT code", "known_error": "In our tests on over 100 crystals, our DFT code's and VASP's mean charges of an element differed by 0.01 e in the median, and by about 0.3 e at most, in perchlorates, where our DFT code's match a calculation with all the electrons."}, "notes": ["Sites are numbered by element in the order of the structure's list, and are given only where an element's atoms differ by 0.05 e or more.", "A Bader charge is not an oxidation state: in a salt it's usually smaller, and in an alloy it also counts how the atoms share the space.", "Our own script averages the atoms' charges, and gives any maximum of the density on a bond between two like atoms of a non-metal or metalloid to those atoms.", "The values leave out spin–orbit coupling.", "The remaining notes are on the crystal's structure and ground state.", "r²SCAN binds monovalent Cu in halides too weakly against divalent Cu and the metal, by 0.3 to 0.5 eV for each Cu atom in our tests against measurement. So it makes the real CuCl, CuBr and CuI unstable, and halides with less Cu too stable.", "r²SCAN+rVV10 puts Cu's and Ag's filled d levels too high, so such a compound's gap is typically 0.6 to 1.1 eV too narrow, and can close."], "structure": {"cell": {"a": 9.236, "b": 10.191, "c": 10.195, "alpha": 103.69, "beta": 102.11, "gamma": 102.83}, "sites": [["N", "2i", 0.0698, 0.3883, 0.2911], ["N", "2i", 0.3545, 0.8736, 0.2179], ["H", "2i", 0.0383, 0.7447, 0.1619], ["H", "2i", 0.0437, 0.6121, 0.0148], ["H", "2i", 0.1056, 0.3037, 0.6144], ["H", "2i", 0.1697, 0.7239, 0.493], ["H", "2i", 0.1821, 0.8495, 0.7918], ["H", "2i", 0.2727, 0.5425, 0.7782], ["H", "2i", 0.2558, 0.5196, 0.0908], ["H", "2i", 0.2933, 0.7778, 0.9057], ["H", "2i", 0.2944, 0.9467, 0.5712], ["H", "2i", 0.3071, 0.1852, 0.6602], ["H", "2i", 0.3224, 0.4439, 0.5099], ["H", "2i", 0.3787, 0.4904, 0.3697], ["H", "2i", 0.3858, 0.6251, 0.5212], ["H", "2i", 0.3963, 0.8897, 0.7066], ["H", "2i", 0.4711, 0.905, 0.565], ["H", "2i", 0.4664, 0.4347, 0.7939], ["Cu", "2i", 0.1487, 0.2277, 0.2096], ["Cu", "2i", 0.2549, 0.0234, 0.1809], ["C", "2i", 0.0582, 0.3916, 0.641], ["C", "2i", 0.0824, 0.6302, 0.7621], ["C", "2i", 0.0963, 0.6246, 0.4193], ["C", "2i", 0.1001, 0.7196, 0.0831], ["C", "2i", 0.1499, 0.5221, 0.732], ["C", "2i", 0.1578, 0.5122, 0.3847], ["C", "2i", 0.1762, 0.7752, 0.8538], ["C", "2i", 0.2671, 0.7396, 0.1515], ["C", "2i", 0.3209, 0.5203, 0.4504], ["C", "2i", 0.3281, 0.6264, 0.1457], ["C", "2i", 0.4081, 0.9522, 0.6338], ["C", "2i", 0.4283, 0.2105, 0.715], ["C", "2i", 0.4838, 0.6526, 0.2118], ["C", "2i", 0.4966, 0.1013, 0.7125], ["S", "2i", 0.0811, 0.8436, 0.9825], ["I", "2i", 0.0768, 0.0475, 0.3496], ["I", "2i", 0.387, 0.2398, 0.1134]], "relaxed_in": "r²SCAN+rVV10", "starting_structure": "a measured one from the Crystallography Open Database"}, "values": {"mean_charges_e": {"N": -1.32, "H": 0.06, "Cu": 0.47, "C": 0.12, "S": 0.01, "I": -0.51}, "charges_of_unlike_sites_e": {"H1": 0.1, "H2": 0.04, "H3": 0.08, "H4": 0.07, "H5": 0.09, "H6": 0.07, "H7": 0.07, "H8": 0.08, "H9": 0.04, "H10": 0.08, "H11": 0.04, "H12": 0.05, "H13": 0.04, "H14": 0.05, "H15": 0.04, "H16": 0.07, "C1": -0.04, "C2": 0.52, "C3": -0.02, "C4": -0.1, "C5": -0.03, "C6": 0.53, "C7": -0.12, "C8": 0.52, "C9": -0.03, "C10": -0.02, "C11": -0.04, "C12": -0.01, "C13": -0.03, "C14": 0.54}, "mean_basin_volumes_Å3": {"N": 13.2, "H": 6.8, "Cu": 14.5, "C": 10.1, "S": 19.4, "I": 49.9}}, "ground_state": {"method": "r²SCAN+rVV10", "program": "our DFT code", "energy_above_hull_meV_per_atom": 172, "magnetic_order": "none"}, "notes_on_the_results": {"notes": ["The basins leave out 3% of the cell, where the density is under 0.001 electrons per bohr³."]}, "run_times": {"this_property": ["Our DFT code, r²SCAN+rVV10 single point with Bader charges (74 atoms, 48 k-points): 2.5 min on 16 vCPUs (Intel Xeon)."]}}